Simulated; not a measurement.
{"formula": "Nb3Ge", "space_group": "Pm-3n", "property": "sound speeds, the Debye temperature, and rough estimates of the thermal conductivity", "method": {"name": "Christoffel's equation for sound, starting from the crystal as relaxed in r²SCAN+rVV10", "program": "dft", "in_general": "The elastic constants, from strained cells in the ground state's own method, give the speeds and the Debye temperature. Cahill's model gives the conductivity of a glass, and Slack's formula a rough one for the crystal, with no scattering calculated and the anharmonicity guessed from Poisson's ratio. In our test on 51 measured crystals, with r²SCAN's elastic constants, Slack's was typically off by a factor of 2.6, either way. The ground state's own program gives the stresses. Our own scripts fit the elastic constants to them, and apply the published formulas."}, "structure": {"cell": {"a": 5.133}, "sites": [["Nb", "6c", 0.25, 0, 0.5], ["Ge", "2a", 0, 0, 0]], "relaxed_in": "r²SCAN+rVV10", "starting_structure": "a calculated one from the Materials Project"}, "values": {"longitudinal_sound_speed_of_a_polycrystal_in_km/s": null, "shear_sound_speed_of_a_polycrystal_in_km/s": null, "Debye_mean_of_the_sound_speeds_in_km/s": null, "highest_sound_speed_in_any_direction_in_km/s": null, "lowest_sound_speed_in_any_direction_in_km/s": null, "acoustic_impedance_of_a_polycrystal_in_MRayl": null, "Debye_temperature_from_the_elastic_constants_in_K": null, "least_lattice_thermal_conductivity_at_300_K_by_Cahill's_model_in_W/(m_K)": null, "lattice_thermal_conductivity_at_300_K_by_Slack's_formula_in_W/(m_K)": null}, "notes_on_the_results": {"notes": ["Sound, from the elastic constants by the DFT code's r²SCAN+rVV10: not settled, since a strained cell's calculation failed."]}, "run_times": {"this_calculation": ["r²SCAN+rVV10 relaxation in a fixed cell for the elastic constants, with its SCF unconverged, 4 runs (8 atoms, 13×13×13 k-mesh, spin-polarised, 2 steps): 3.7 to 8.0 min each on 16 vCPUs (AMD EPYC), summing to 22 min."]}}